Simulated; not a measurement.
{"formula": "Mn4Co3Ni", "space_group": "P4/mmm", "property": "Bader charges", "method": {"name": "r²SCAN, with Bader's analysis of the density", "program": "our DFT code", "known_error": "In our tests on over 100 crystals, our DFT code's and VASP's mean charges of an element differed by 0.01 e in the median, and by about 0.3 e at most, in perchlorates, where our DFT code's match a calculation with all the electrons."}, "notes": ["A Bader charge is not an oxidation state: in a salt it's usually smaller, and in an alloy it also counts how the atoms share the space.", "Our own script averages the atoms' charges, and gives any maximum of the density on a bond between two like atoms of a non-metal or metalloid to those atoms.", "Electrons between the atoms, as in an electride, count as an atom's unless the density has a maximum there.", "The remaining notes are on the crystal's structure and ground state.", "r²SCAN puts the magnetic metals Cr, Fe and Co too low in energy beside many of their compounds, so one that has been made can seem unstable, most of all where that element is among its competing phases.", "r²SCAN can give a metal moments that are too large, or that the real one lacks, and can choose the wrong order.", "r²SCAN's large moments on Mn made several metals' volumes over 5% too large in our tests."], "structure": {"cell": {"a": 2.859, "c": 11.462}, "sites": [["Mn", "2g", 0, 0, 0.1233], ["Mn", "2g", 0, 0, 0.3701], ["Co", "1c", 0.5, 0.5, 0], ["Co", "2h", 0.5, 0.5, 0.2464], ["Ni", "1d", 0.5, 0.5, 0.5]], "relaxed_in": "r²SCAN", "starting_structure": "a guess, made by putting other elements into another crystal's structure, and relaxing or resizing it with learned potentials"}, "values": {"mean_charges_e": {"Mn": 0.5, "Co": -0.48, "Ni": -0.56}, "mean_basin_volumes_Å3": {"Mn": 10.7, "Co": 12.6, "Ni": 13.3}}, "ground_state": {"method": "r²SCAN", "program": "our DFT code", "energy_above_hull_meV_per_atom": 50, "magnetic_order": "ferromagnetic"}, "run_times": {"this_property": ["Our DFT code, r²SCAN single point with Bader charges (8 atoms, 864 k-points, spin-polarised): 91 s on 4 vCPUs (AMD EPYC)."]}}